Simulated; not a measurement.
{"property": "binding energies and charge levels of a defect pair", "host": "4H-SiC", "formula": "SiC", "space_group": "P6_3mc", "defect": "P on a site of C next to P on a site of C", "symbol": "P_C–P_C", "method": "The defects' values and the gaps are calculated by DFT, and not measured. The main ones are the hybrid HSE06's, with r²SCAN's beside them where those were obtained. The program is the DFT code, a plane-wave PAW code, at 420 eV, with one mean-value k-point in each supercell. In every functional the cell is held at r²SCAN's lattice, and the host's sites and the distances between them are r²SCAN's. At each charge r²SCAN relaxed many starts in the small cell (sites, bonds made or broken, spins and random moves), and the best of those in the main cell. HSE06 then relaxed the best few at the charges that might be stable, with further starts where a carrier might settle on one atom. In the main cell the lowest states' energies add r²SCAN's change from that k-point to a 2×2×2 mesh. Charged cells have Kumagai and Oba's correction (Phys. Rev. B 89, 195205), by our own code, with the static permittivity. Band edges are the perfect crystal's in the same functional, a hybrid's from a coarse mesh plus r²SCAN's change to a fine one, and they aren't shifted to the measured gap. As a check of the size, r²SCAN's lowest structures were relaxed again in the large cell. There is no spin–orbit coupling, dispersion term or vibrational energy. Each run's spin is collinear and fixed. Open shells with no net spin were tried only on dangling bonds in a covalent crystal, or where some moments had turned over by themselves. Holes on separate anions were mostly tried only with parallel spins, so their net spin is undecided.", "known_error": "Against 60 measured levels of pairs, most of them in Si and none a deep one in an oxide, this method's HSE06 missed by 0.09 eV on average and by at most 0.42, so close levels or spins may be in the wrong order, and 14 of the 60 came out metastable or at or beyond a band's edge. Against 18 measured binding energies HSE06 missed by 0.21 eV on average and by at most 0.74, nearly always binding too strongly. Other functionals' values weren't checked against measurements. Levels in wide-gap oxides and nitrides are probably less sure, since they move with the share of exact exchange. The large cell moved about 95% of r²SCAN's levels and bindings by 0.09 eV or less, though it tends to move a layered host's further. Searching 61 defects again, with three times the random moves, found a lower state in HSE06 for 5 of them, by 0.2 to 0.5 eV, and at 7 of 183 stable charges.", "definitions": "The two parts are nearest neighbours of their kinds of site, and an interstitial lies beside its partner or on an atom beside it. A binding energy is the separate parts' energy less the pair's, so it's positive where they attract. At a fixed charge the parts share it in the cheapest way that their counted states allow, which may leave a hole (h⁺) or an electron (e⁻) to the crystal. At a given Fermi level each has its own stable charge, and electrons come and go at that level. A neutral defect is the lowest of its neutral state and its charged ones with their carriers given to the crystal, at the band's edge or self-trapped. Each charge has the lowest sites, shape and spin that were found for it, so a level may join states on unlike sites. Levels are thermodynamic. Stable charges, structures and unlabelled values are HSE06's. A level at or just beyond an edge is of a localised state, and may lie inside the real gap, above all where HSE06's is too narrow. Another functional's values are for the same charges, from its own valence band, and may lie outside its own gap. They're left out where no such state was obtained in it, or its lowest isn't counted. A state isn't counted if a carrier has over 30% of its weight spread on the far half of the atoms, so shallow, hydrogen-like levels are missing, and such a donor or acceptor shows as charged across the gap. Nor is one in which the host breaks down at an extreme charge, by joining its anions with more holes than the parts bring or by further atoms leaving their sites, though most that have a milder charge's shape do count, as do most pairs with v_O at +2. Such states weren't searched in full. A state's energy is its cell's less the perfect cell's, with its electrons exchanged at the valence band's top and no reservoir for its atoms. Its nearest atoms are in Å from its middle. An atom's moment is the spin in its share of the cell, which can be a neighbour's dangling bond's. A small v is a vacancy.", "notes_with_values_in_HSE06_unless_they_name_another_method": [], "band_gap_eV": {"HSE06": 3.14, "r2SCAN": 2.6}, "binding_energies": {"at_fixed_charge": [{"reaction": "P_C(+1) + P_C(+1) → P_C–P_C(+2)", "binding_eV": {"HSE06": -0.47, "r2SCAN": -0.47, "r2SCAN_in_the_large_cell": -0.42}}], "by_fermi_level_in_HSE06": [{"fermi_level": "the valence band's top", "reaction": "P_C(+1) + P_C(+1) → P_C–P_C(+2)", "binding_eV": {"HSE06": -0.47}}, {"fermi_level": "mid-gap", "reaction": "P_C(+1) + P_C(+1) → P_C–P_C(+2)", "binding_eV": {"HSE06": -0.47}}, {"fermi_level": "the conduction band's bottom", "reaction": "P_C(+1) + P_C(+1) → P_C–P_C(+2)", "binding_eV": {"HSE06": -0.47}}], "between_neutral_defects_in_HSE06": {"binding_eV": {"HSE06": -0.47}, "with_their_carriers_in_the_crystal": ["P_C–P_C(+2)", "P_C(+1)"]}}, "stable_charges_in_HSE06": [2], "charge_transition_levels": [], "parts_alone": {"P_C": {"stable_charges_in_HSE06": [1], "charge_transition_levels": []}}, "states": [{"method": "HSE06, with r²SCAN's change to the finer mesh in its energy", "charge": 2, "stable_for_fermi_levels_eV": [0.0, 3.14], "net_spin_μB": 0, "structure": "One P lies on a 4-fold site of C, with 4 Si at 2.13 to 2.16 Å. One P lies on a 4-fold site of C, with 4 Si at 2.14 to 2.16 Å. Those two atoms are 3.14 Å apart.", "energy_eV": {"HSE06": -1009.574}, "of_which_Kumagai_Oba_correction_eV": 0.908, "nearest_atoms": ["P -1.57 0.00 0.00", "P 1.57 0.00 0.00", "Si 0.00 -1.17 0.86", "Si 3.31 -1.01 0.75", "Si -3.31 -1.02 0.74", "Si 1.54 2.01 0.77", "Si -1.53 2.01 0.76", "Si 1.54 -0.02 -2.16", "Si -1.54 -0.02 -2.16"], "next_state_found": {"method": "HSE06, with r²SCAN's change to the finer mesh in its energy", "higher_by_eV": {"HSE06": 0.04}, "net_spin_μB": 0, "structure": "One P lies on a 4-fold site of C, with 4 Si at 2.13 to 2.15 Å. One P lies on a 4-fold site of C, with 4 Si at 2.14 to 2.15 Å. Those two atoms are 3.17 Å apart."}}], "search": {"charges_tried": [0, 1, 2, 3, 4], "r2SCAN_relaxations_in_the_small_cell": 238, "r2SCAN_relaxations_in_the_main_cell": 15, "HSE06_relaxations": 3}, "host_crystal": {"lattice": "relaxed in r²SCAN", "primitive_cell_Å": ["3.0775 0.0000 0.0000", "-1.5388 2.6652 0.0000", "0.0000 0.0000 10.0765"], "atoms_Å": ["Si 0.0000 0.0000 10.0762", "Si 0.0000 0.0000 5.0380", "Si 0.0000 1.7768 2.5194", "Si 1.5388 0.8884 7.5577", "C 0.0000 0.0000 1.8885", "C 0.0000 0.0000 6.9268", "C 0.0000 1.7768 4.4143", "C 1.5388 0.8884 9.4526"], "static_permittivity_in_r2SCAN_xx_yy_zz": [9.7, 9.7, 10.4], "supercells": {"small": {"atoms": 96, "nearest_image_Å": 10.7}, "main": {"atoms": 160, "nearest_image_Å": 12.3, "matrix": [[0, 4, 0], [2, -1, -1], [-5, -2, 0]], "k_point": [0.188, 0.145, 0.25]}, "large": {"atoms": 320, "nearest_image_Å": 15.9}}}, "run_times": ["search of many r²SCAN relaxations, four at a time, in the small cell, 7 runs (96 atoms): 364 to 1,289 s each on 16 vCPUs (AMD EPYC).", "r²SCAN relaxation, in the main cell, 16 runs: 24 to 70 s each on 8 vCPUs (AMD EPYC, Intel Xeon).", "HSE06 band edges, in the primitive cell (8 atoms): 8 s on 32 vCPUs (AMD EPYC).", "r²SCAN band edges, in the primitive cell, 2 runs (8 atoms): 6 to 10 s each on 32 vCPUs (AMD EPYC).", "HSE06 relaxation, in the main cell, 4 runs: 5 s each on one H100.", "r²SCAN single point, in the main cell on 2×2×2 k-points, 7 runs: 32 to 40 s each on 16 vCPUs (AMD EPYC).", "r²SCAN single point, in the main cell, 3 runs: 20 to 27 s each on 8 vCPUs (AMD EPYC).", "r²SCAN relaxation, in the large cell: 31 s on 32 vCPUs (AMD EPYC).", "r²SCAN relaxation, in the large cell: 4 s on one H100."]}